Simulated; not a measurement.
{"material": "Y₀.₅Bi₀.₅InO₃/La₀.₅Y₀.₅ScO₃ on Ba₀.₅Pb₀.₅TiO₃(001)", "family": "junctions of perovskite oxides", "design": {"substrate": "Ba0.5Pb0.5TiO3", "face": "001", "first": "Y0.5Bi0.5InO3", "second": "La0.5Y0.5ScO3"}, "junction": "Y₀.₅Bi₀.₅InO₃/La₀.₅Y₀.₅ScO₃ on Ba₀.₅Pb₀.₅TiO₃(001)", "structure": "perovskite", "substrate": "Ba₀.₅Pb₀.₅TiO₃", "face": "(001)", "method": {"program": "dft", "version": "0.2.0 for most permittivities and relaxations of superlattices", "settings": "PAW at 520 eV. Each layer is relaxed in r²SCAN as a strained bulk crystal. Its band edges are those of a dielectric-dependent hybrid, which is PBE0 with its share of exact exchange set once to the inverse of the layer's electronic permittivity in r²SCAN. r²SCAN adds the shifts from a finer k-mesh and from spin–orbit coupling. The potentials at the atoms of an r²SCAN superlattice line up the two layers, whose middles are held while the interfaces relax, and the barriers are the mean of its two interfaces'."}, "check_against_measurements": {"summary": "The barrier for holes was compared with five measured junctions (Schafranek et al., 2011; Treske et al., 2015; Baniecki et al., 2017; Kim et al., 2019; Hoffmann et al., 2026), which are too few for a verdict. Two of the five are photoemission values that their authors think 0.3 and 0.4 eV too small, and two more junctions were left out since laboratories disagree. Its mean error was 0.58 eV in a value, more than the measured values' mean size of 0.34 eV, and 0.43 eV in a change between two junctions, which beats predicting no change (0.73 eV) only through one of the five. Two barriers calculated as 1.1 eV were measured as 0.16 and 0.30 eV, and one calculated as −0.54 eV as 0.15 eV. HSE06, which hadn't been chosen beforehand, did better on the same five, with 0.37 eV in a value and 0.16 eV in a change. The barrier for electrons did worse than predicting no change, with a mean error of 1.2 eV on six junctions, whose values were derived from valence offsets and gaps, or from tunnelling fits that their authors call underestimates (Kim et al., 2017 and 2019; Cho et al., 2021). Alloys and the gaps are unchecked.", "properties": {"barrier for holes": {"bar": "missed, with too few cases, an error in a change of 0.43 eV, against a bar of 0.35 and 0.73 for predicting no change, and an error in a value of 0.58 eV, against a bar of 0.17", "least_change_taken_as_resolved": "0.75 eV"}}, "failed": {"barrier for electrons": "an error in a change of 0.83 eV, against a bar of 0.13 and 0.27 for predicting no change"}}, "warnings": "An alloy is one small ordered cell, the interfaces are undoped, and the atoms don't vibrate. Whether a layer could be grown, or would relax its strain, separate or take another structure, is untested. Each bulk layer keeps a centre of inversion, so a ferroelectric is calculated unpolarised. The superlattice's free planes can polarise. In five junctions with a titanate, barring their moves in the plane changed the r²SCAN line-up by up to 0.05 eV. Relaxed in the DFT code's r²SCAN, eleven alloys' lattice constants lay from 0.1% below to 0.8% above the interpolated ones, so an alloy's strains can be out by that much. Two B cations in equal amounts are in rock-salt order, whose gap may be far from a random alloy's. The layers share an AO plane at one interface and a BO₂ plane at the other, and the barriers are the mean of the two. Those planes leave no charge even where the cations' valences differ, so any electron gas is left out.", "definitions": "The barrier for electrons is the second layer's conduction edge less the first's, and that for holes is the first's valence edge less the second's. Of the four methods, the last is the result, and the only one that the check against measurements speaks of. The substrate only sets the lattice in the plane. Strain is positive under tension, against a lattice that in an alloy is interpolated linearly between calculated ones.", "barriers_from_the_first_layer_into_the_second_eV": {"r²SCAN": {"electrons": 0.475, "holes": 0.519}, "HSE06": {"electrons": 0.865, "holes": 0.694}, "dielectric-dependent hybrid": {"electrons": 0.902, "holes": 0.777}, "that hybrid with spin–orbit coupling": {"electrons": 1.382, "holes": 0.764}}, "calculated_alignment": "straddling (type I)", "layers": [{"material": "Y₀.₅Bi₀.₅InO₃", "is_an_ordered_model_of_an_alloy": true, "strains_along_the_cell_vectors_in_the_plane_percent": [-2.23, -2.23], "principal_strains_in_the_plane_percent": [-2.23, -2.23], "strain_along_the_growth_percent": 3.08, "mean_bonds_A": {"In–O": 2.162}, "mean_B_O_B_angles_degrees": {"in the plane": 137.8, "across the plane": 138.1}, "electronic_permittivity_r2scan": 4.96, "share_of_exact_exchange": 0.202, "orbitals_of_the_edges_r2scan": {"valence": {"O 2s": 0.008, "O 2p": 0.809, "In 5p": 0.008, "Y 4d": 0.02, "Bi 6s": 0.145}, "conduction": {"O 2s": 0.145, "O 2p": 0.165, "In 5s": 0.19, "In 5p": 0.03, "Y 5s": 0.031, "Y 4d": 0.083, "Bi 6s": 0.022, "Bi 6p": 0.333}}, "gap_eV": {"r²SCAN": 3.588, "HSE06": 4.325, "dielectric-dependent hybrid": 4.668, "that hybrid with spin–orbit coupling": 4.197}, "structure_before_relaxing_A": {"symbols": ["O", "O", "O", "O", "O", "O", "O", "O", "O", "O", "O", "O", "In", "In", "In", "In", "Y", "Bi", "Y", "Bi"], "cell": [[5.606, 0.0, 0.0], [0.0, 5.606, 0.0], [0.0, 0.0, 8.219588]], "positions": [[1.26135, 1.54165, -0.205492], [4.06435, 1.26135, 0.205492], [1.54165, 4.34465, -0.205492], [4.34465, 4.06435, 0.205492], [0.280297, 0.0, 2.054897], [2.522703, 2.803, 2.054897], [1.26135, 1.54165, 4.315286], [4.06435, 1.26135, 3.904302], [1.54165, 4.34465, 4.315286], [4.34465, 4.06435, 3.904302], [-0.280297, 0.0, 6.164691], [3.083297, 2.803, 6.164691], [0.0, 0.0, 0.0], [2.803, 2.803, 0.0], [0.0, 0.0, 4.109794], [2.803, 2.803, 4.109794], [2.803, 0.0, 2.054897], [0.0, 2.803, 2.054897], [2.803, 0.0, 6.164691], [0.0, 2.803, 6.164691]]}, "structure_after_relaxing_A": {"symbols": ["O", "O", "O", "O", "O", "O", "O", "O", "O", "O", "O", "O", "In", "In", "In", "In", "Y", "Bi", "Y", "Bi"], "cell": [[5.606, 0.0, 0.0], [0.0, 5.606, 0.0], [0.0, 0.0, 8.35875]], "positions": [[1.095972, 1.692528, 7.726303], [3.818349, 1.041065, 0.557011], [1.787651, 4.564935, 7.801739], [4.510028, 3.913472, 0.632446], [0.775212, 0.2259, 2.089687], [2.091171, 3.148882, 2.089687], [1.095972, 1.692528, 4.811821], [3.818349, 1.041065, 3.622364], [1.787651, 4.564935, 4.736385], [4.510028, 3.913472, 3.546928], [4.830788, -0.2259, 6.269062], [3.514829, 2.457118, 6.269062], [0.0, 0.0, -0.0], [2.803, 2.803, -0.0], [0.0, 0.0, 4.179375], [2.803, 2.803, 4.179375], [2.91075, -0.295597, 2.089687], [-0.086662, 2.561321, 2.089687], [2.69525, 0.295597, 6.269062], [0.086662, 3.044679, 6.269062]]}}, {"material": "La₀.₅Y₀.₅ScO₃", "is_an_ordered_model_of_an_alloy": true, "strains_along_the_cell_vectors_in_the_plane_percent": [-0.83, -0.83], "principal_strains_in_the_plane_percent": [-0.83, -0.83], "strain_along_the_growth_percent": 1.02, "mean_bonds_A": {"Sc–O": 2.097}, "mean_B_O_B_angles_degrees": {"in the plane": 144.6, "across the plane": 143.2}, "electronic_permittivity_r2scan": 4.5, "share_of_exact_exchange": 0.222, "orbitals_of_the_edges_r2scan": {"valence": {"O 2p": 0.953, "La 5p": 0.012, "La 5d": 0.012, "Y 4d": 0.014}, "conduction": {"O 2p": 0.039, "Sc 3d": 0.686, "La 5d": 0.103, "La 4f": 0.15, "Y 4d": 0.021}}, "gap_eV": {"r²SCAN": 4.583, "HSE06": 5.884, "dielectric-dependent hybrid": 6.348, "that hybrid with spin–orbit coupling": 6.343}, "structure_before_relaxing_A": {"symbols": ["O", "O", "O", "O", "O", "O", "O", "O", "O", "O", "O", "O", "Sc", "Sc", "Sc", "Sc", "La", "Y", "La", "Y"], "cell": [[5.606, 0.0, 0.0], [0.0, 5.606, 0.0], [0.0, 0.0, 8.03515]], "positions": [[1.26135, 1.54165, -0.200867], [4.06435, 1.26135, 0.200867], [1.54165, 4.34465, -0.200867], [4.34465, 4.06435, 0.200867], [0.280316, 0.0, 2.008788], [2.522684, 2.803, 2.008788], [1.26135, 1.54165, 4.218443], [4.06435, 1.26135, 3.816708], [1.54165, 4.34465, 4.218443], [4.34465, 4.06435, 3.816708], [-0.280316, 0.0, 6.026363], [3.083316, 2.803, 6.026363], [0.0, 0.0, 0.0], [2.803, 2.803, 0.0], [0.0, 0.0, 4.017575], [2.803, 2.803, 4.017575], [2.803, 0.0, 2.008788], [0.0, 2.803, 2.008788], [2.803, 0.0, 6.026363], [0.0, 2.803, 6.026363]]}, "structure_after_relaxing_A": {"symbols": ["O", "O", "O", "O", "O", "O", "O", "O", "O", "O", "O", "O", "Sc", "Sc", "Sc", "Sc", "La", "Y", "La", "Y"], "cell": [[5.606, 0.0, 0.0], [0.0, 5.606, 0.0], [0.0, 0.0, 8.076896]], "positions": [[1.098809, 1.711247, 7.547696], [3.934976, 1.133169, 0.441156], [1.671024, 4.472831, 7.63574], [4.507191, 3.894753, 0.5292], [0.545253, 0.307781, 2.019224], [2.101245, 2.95339, 2.019224], [1.098809, 1.711247, 4.567648], [3.934976, 1.133169, 3.597292], [1.671024, 4.472831, 4.479604], [4.507191, 3.894753, 3.509248], [5.060747, -0.307781, 6.057672], [3.504755, 2.65261, 6.057672], [-0.0, -0.0, -0.0], [2.803, 2.803, -0.0], [-0.0, -0.0, 4.038448], [2.803, 2.803, 4.038448], [2.857074, -0.255423, 2.019224], [-0.098004, 2.520748, 2.019224], [2.748926, 0.255423, 6.057672], [0.098004, 3.085252, 6.057672]]}}], "superlattice": {"thicknesses_A": {"La₀.₅Y₀.₅ScO₃": 22.2, "Y₀.₅Bi₀.₅InO₃": 27.2}, "atoms_held": [1, 3, 6, 8, 11, 14, 17, 20, 23, 26, 29, 31, 34, 36, 39, 42, 45, 48, 51, 53, 56, 59, 63, 66, 70, 73, 76, 79, 82, 85, 89, 92, 95, 98, 102, 105, 108, 111, 115, 118], "structure_before_relaxing_A": {"symbols": ["O", "O", "O", "O", "O", "O", "O", "O", "O", "O", "O", "O", "O", "O", "O", "O", "O", "O", "O", "O", "O", "O", "O", "O", "O", "O", "O", "O", "O", "O", "O", "O", "O", "Sc", "Sc", "Sc", "Sc", "Sc", "Sc", "Sc", "Sc", "Sc", "Sc", "Sc", "La", "La", "La", "Y", "Y", "Y", "La", "La", "Y", "Y", "Y", "O", "O", "O", "O", "O", "O", "O", "O", "O", "O", "O", "O", "O", "O", "O", "O", "O", "O", "O", "O", "O", "O", "O", "O", "O", "O", "O", "O", "O", "O", "O", "O", "O", "O", "O", "O", "O", "O", "O", "In", "In", "In", "In", "In", "In", "In", "In", "In", "In", "In", "In", "In", "Y", "Y", "Y", "Bi", "Bi", "Bi", "Y", "Y", "Y", "Y", "Bi", "Bi", "Bi"], "cell": [[5.606, 0.0, 0.0], [0.0, 5.606, 0.0], [0.0, 0.0, 49.377402]], "positions": [[1.098809, 1.711247, 48.848202], [1.098809, 1.711247, 7.547696], [1.098809, 1.711247, 15.624592], [3.934976, 1.133169, 8.518052], [3.934976, 1.133169, 16.594948], [1.671024, 4.472831, 48.936246], [1.671024, 4.472831, 7.63574], [1.671024, 4.472831, 15.712636], [4.507191, 3.894753, 8.606096], [4.507191, 3.894753, 16.682992], [0.545253, 0.307781, 2.019224], [0.545253, 0.307781, 10.09612], [0.545253, 0.307781, 18.173016], [2.101245, 2.95339, 2.019224], [2.101245, 2.95339, 10.09612], [2.101245, 2.95339, 18.173016], [1.098809, 1.711247, 4.567648], [1.098809, 1.711247, 12.644544], [1.098809, 1.711247, 20.72144], [3.934976, 1.133169, 3.597292], [3.934976, 1.133169, 11.674188], [3.934976, 1.133169, 19.751084], [1.671024, 4.472831, 4.479604], [1.671024, 4.472831, 12.5565], [1.671024, 4.472831, 20.633396], [4.507191, 3.894753, 3.509248], [4.507191, 3.894753, 11.586144], [4.507191, 3.894753, 19.66304], [5.060747, 5.298219, 6.057672], [5.060747, 5.298219, 14.134568], [3.504755, 2.65261, 6.057672], [3.504755, 2.65261, 14.134568], [3.504755, 2.65261, 22.211464], [-0.0, -0.0, -0.0], [-0.0, -0.0, 8.076896], [-0.0, -0.0, 16.153792], [2.803, 2.803, 8.076896], [2.803, 2.803, 16.153792], [-0.0, -0.0, 4.038448], [-0.0, -0.0, 12.115344], [-0.0, -0.0, 20.19224], [2.803, 2.803, 4.038448], [2.803, 2.803, 12.115344], [2.803, 2.803, 20.19224], [2.857074, 5.350577, 2.019224], [2.857074, 5.350577, 10.09612], [2.857074, 5.350577, 18.173016], [5.507996, 2.520748, 2.019224], [5.507996, 2.520748, 10.09612], [5.507996, 2.520748, 18.173016], [2.748926, 0.255423, 6.057672], [2.748926, 0.255423, 14.134568], [0.098004, 3.085252, 6.057672], [0.098004, 3.085252, 14.134568], [0.098004, 3.085252, 22.211464], [1.095972, 1.692528, 23.668705], [1.095972, 1.692528, 32.027455], [1.095972, 1.692528, 40.386205], [3.818349, 1.041065, 24.858163], [3.818349, 1.041065, 33.216913], [3.818349, 1.041065, 41.575663], [3.818349, 1.041065, 0.557011], [1.787651, 4.564935, 23.744141], [1.787651, 4.564935, 32.102891], [1.787651, 4.564935, 40.461641], [4.510028, 3.913472, 24.933598], [4.510028, 3.913472, 33.292348], [4.510028, 3.913472, 41.651098], [4.510028, 3.913472, 0.632446], [0.775212, 0.2259, 26.390839], [0.775212, 0.2259, 34.749589], [0.775212, 0.2259, 43.108339], [2.091171, 3.148882, 26.390839], [2.091171, 3.148882, 34.749589], [2.091171, 3.148882, 43.108339], [1.095972, 1.692528, 29.112973], [1.095972, 1.692528, 37.471723], [1.095972, 1.692528, 45.830473], [3.818349, 1.041065, 27.923516], [3.818349, 1.041065, 36.282266], [3.818349, 1.041065, 44.641016], [1.787651, 4.564935, 29.037537], [1.787651, 4.564935, 37.396287], [1.787651, 4.564935, 45.755037], [4.510028, 3.913472, 27.84808], [4.510028, 3.913472, 36.20683], [4.510028, 3.913472, 44.56558], [4.830788, 5.3801, 22.211464], [4.830788, 5.3801, 30.570214], [4.830788, 5.3801, 38.928964], [4.830788, 5.3801, 47.287714], [3.514829, 2.457118, 30.570214], [3.514829, 2.457118, 38.928964], [3.514829, 2.457118, 47.287714], [-0.0, -0.0, 24.301152], [-0.0, -0.0, 32.659902], [-0.0, -0.0, 41.018652], [2.803, 2.803, 24.301152], [2.803, 2.803, 32.659902], [2.803, 2.803, 41.018652], [2.803, 2.803, 0.0], [-0.0, -0.0, 28.480527], [-0.0, -0.0, 36.839277], [-0.0, -0.0, 45.198027], [2.803, 2.803, 28.480527], [2.803, 2.803, 36.839277], [2.803, 2.803, 45.198027], [2.91075, 5.310403, 26.390839], [2.91075, 5.310403, 34.749589], [2.91075, 5.310403, 43.108339], [5.519338, 2.561321, 26.390839], [5.519338, 2.561321, 34.749589], [5.519338, 2.561321, 43.108339], [2.69525, 0.295597, 22.211464], [2.69525, 0.295597, 30.570214], [2.69525, 0.295597, 38.928964], [2.69525, 0.295597, 47.287714], [0.086662, 3.044679, 30.570214], [0.086662, 3.044679, 38.928964], [0.086662, 3.044679, 47.287714]]}, "structure_after_relaxing_A": {"symbols": ["O", "O", "O", "O", "O", "O", "O", "O", "O", "O", "O", "O", "O", "O", "O", "O", "O", "O", "O", "O", "O", "O", "O", "O", "O", "O", "O", "O", "O", "O", "O", "O", "O", "Sc", "Sc", "Sc", "Sc", "Sc", "Sc", "Sc", "Sc", "Sc", "Sc", "Sc", "La", "La", "La", "Y", "Y", "Y", "La", "La", "Y", "Y", "Y", "O", "O", "O", "O", "O", "O", "O", "O", "O", "O", "O", "O", "O", "O", "O", "O", "O", "O", "O", "O", "O", "O", "O", "O", "O", "O", "O", "O", "O", "O", "O", "O", "O", "O", "O", "O", "O", "O", "O", "In", "In", "In", "In", "In", "In", "In", "In", "In", "In", "In", "In", "In", "Y", "Y", "Y", "Bi", "Bi", "Bi", "Y", "Y", "Y", "Y", "Bi", "Bi", "Bi"], "cell": [[5.606, 0.0, 0.0], [0.0, 5.606, 0.0], [0.0, 0.0, 49.377402]], "positions": [[1.179367, 1.631872, 48.726577], [1.098809, 1.711247, 7.547696], [1.089786, 1.717741, 15.643647], [3.934976, 1.133169, 8.518052], [3.931254, 1.13098, 16.596472], [1.852467, 4.638823, 48.896956], [1.671024, 4.472831, 7.63574], [1.665262, 4.468868, 15.709244], [4.507191, 3.894753, 8.606096], [4.499111, 3.899304, 16.694444], [0.580804, 0.297967, 2.008028], [0.545253, 0.307781, 10.09612], [0.560898, 0.295772, 18.184665], [2.081979, 2.967876, 2.024052], [2.101245, 2.95339, 10.09612], [2.113035, 2.967821, 18.205647], [1.083276, 1.71848, 4.551906], [1.098809, 1.711247, 12.644544], [1.191831, 1.657911, 20.769484], [3.942879, 1.144396, 3.592062], [3.934976, 1.133169, 11.674188], [3.998598, 1.171896, 19.693669], [1.659881, 4.466862, 4.495812], [1.671024, 4.472831, 12.5565], [1.732605, 4.512595, 20.72434], [4.487232, 3.907708, 3.519775], [4.507191, 3.894753, 11.586144], [4.588828, 3.864558, 19.706518], [5.059267, 5.300548, 6.057612], [5.060747, 5.298219, 14.134568], [3.499881, 2.65151, 6.057041], [3.504755, 2.65261, 14.134568], [3.563917, 2.47424, 22.213322], [0.012451, -0.022702, -0.052446], [0.0, 0.0, 8.076896], [-0.000676, -0.005609, 16.162909], [2.803, 2.803, 8.076896], [2.800177, 2.806609, 16.167835], [0.00423, -0.011028, 4.030569], [0.0, 0.0, 12.115344], [-0.001279, 0.015885, 20.228521], [2.794324, 2.808209, 4.039223], [2.803, 2.803, 12.115344], [2.850632, 2.810133, 20.232891], [2.872154, 5.362475, 1.988904], [2.857074, 5.350577, 10.09612], [2.860464, 5.362717, 18.201053], [5.495018, 2.487148, 2.083627], [5.507996, 2.520748, 10.09612], [5.51276, 2.508921, 18.155829], [2.752105, 0.253706, 6.05613], [2.748926, 0.255423, 14.134568], [0.095386, 3.086643, 6.062624], [0.098004, 3.085252, 14.134568], [0.120312, 3.125334, 22.114705], [1.019596, 1.718688, 23.619204], [1.095972, 1.692528, 32.027455], [1.098987, 1.688914, 40.382844], [3.663471, 0.942954, 24.718859], [3.818349, 1.041065, 33.216913], [3.822572, 1.044255, 41.584892], [4.062206, 1.183769, 0.519912], [1.607632, 4.453772, 23.582966], [1.787651, 4.564935, 32.102891], [1.794508, 4.570006, 40.467391], [4.44085, 3.927487, 24.932034], [4.510028, 3.913472, 33.292348], [4.519724, 3.902664, 41.64015], [4.623809, 3.896016, 0.544549], [0.751512, 0.211901, 26.348425], [0.775212, 0.2259, 34.749589], [0.764869, 0.224584, 43.118145], [2.072147, 3.15011, 26.370589], [2.091171, 3.148882, 34.749589], [2.077132, 3.150213, 43.101525], [1.116207, 1.679725, 29.11102], [1.095972, 1.692528, 37.471723], [1.05525, 1.706215, 45.816366], [3.834556, 1.047714, 27.874996], [3.818349, 1.041065, 36.282266], [3.774718, 1.017289, 44.6726], [1.814967, 4.575502, 29.0016], [1.787651, 4.564935, 37.396287], [1.751364, 4.547056, 45.789724], [4.546587, 3.886802, 27.845493], [4.510028, 3.913472, 36.20683], [4.473686, 3.927319, 44.543047], [4.831229, 5.256568, 22.182892], [4.836113, 5.377709, 30.554136], [4.830788, 5.3801, 38.928964], [4.857122, 5.401269, 47.324994], [3.521311, 2.452606, 30.561619], [3.514829, 2.457118, 38.928964], [3.521142, 2.467714, 47.2478], [-0.050762, 0.025882, 24.257437], [0.0, 0.0, 32.659902], [0.001009, -0.001078, 41.022567], [2.765709, 2.801393, 24.236376], [2.803, 2.803, 32.659902], [2.802725, 2.802525, 41.017492], [2.847181, 2.82538, -0.035112], [0.007553, 0.00308, 28.453531], [0.0, 0.0, 36.839277], [-0.021956, -0.010609, 45.214893], [2.812489, 2.797526, 28.462026], [2.803, 2.803, 36.839277], [2.780839, 2.805024, 45.189097], [2.896357, 5.306776, 26.381727], [2.91075, 5.310403, 34.749589], [2.903147, 5.310908, 43.103774], [5.524894, 2.587902, 26.331805], [5.519338, 2.561321, 34.749589], [5.511929, 2.559709, 43.118831], [2.679175, 0.318523, 22.248706], [2.694958, 0.290933, 30.565848], [2.69525, 0.295597, 38.928964], [2.700697, 0.302219, 47.264778], [0.087229, 3.039274, 30.553987], [0.086662, 3.044679, 38.928964], [0.085829, 3.006712, 47.341476]]}}, "run_times": ["r²SCAN relaxation of a strained layer in the DFT code, 4 runs (20 atoms): 39 to 215 s each on 16 vCPUs (AMD EPYC, Intel Xeon).", "r²SCAN bands and permittivity of a strained layer in the DFT code, 2 runs (20 atoms): 87 to 143 s each on 16 vCPUs (AMD EPYC, Intel Xeon).", "r²SCAN, HSE06, dielectric-dependent hybrid and spin–orbit levels of a strained layer in the DFT code, 2 runs (20 atoms): 131 to 193 s each on 16 vCPUs (AMD EPYC, Intel Xeon).", "r²SCAN relaxation of the superlattice (120 atoms): 230 s on 16 vCPUs (Intel Xeon)."]}